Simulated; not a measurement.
{"formula": "Na3BiCr2S6", "space_group": "C2/m", "property": "effective masses", "method": {"name": "r²SCAN without spin–orbit coupling or phonons, as the bare bands' conductivity masses, averaged over each edge's carriers at 300 K", "program": "The DFT code and BoltzTraP2 26.3.1", "known_error": "We have no test on magnets or on bands as narrow as its holes', whose masses depend strongly on the functional, and whose real carriers often hop as small polarons."}, "notes": ["A carrier's mass is the harmonic mean over directions.", "The distance to the next band is the least at one k-point, among the states within 0.1 eV of the edge.", "A density-of-states mass is that of one band with both spins which would hold as many carriers.", "Spin–orbit coupling on its heavy atoms can change the masses markedly.", "The moments are held in their order, which a real crystal may have lost at 300 K. Another order, even of nearly the same energy, can halve or double a heavy mass.", "Coordinates of k are in the reciprocal axes of the conventional cell.", "The remaining notes are on the crystal's structure and ground state.", "r²SCAN can choose the wrong magnetic order, or give one to a crystal that really has none."], "caution": "The crystal's structure or ground state is in some doubt; see the notes after the results.", "values": {"electron_mass_mₑ": 1.5, "electron_masses_by_direction_mₑ": {"at 8° from [101]": 0.9, "along b": 1.4, "at 12° from [10−1]": 5.9}, "electron_density_of_states_mass_mₑ": 1.6, "effective_density_of_conduction_states_at_300_K_per_cm3": 5.3e+19, "conduction_bottom_at": "near k = (0.16, 1, 0.36)", "distance_to_the_next_conduction_band_of_its_spin_eV": 0.11, "distance_to_the_conduction_bottom_of_the_other_spin_eV": 0.85, "hole_mass_mₑ": 3.1, "hole_masses_by_direction_mₑ": {"at 7° from the normal to the bc plane": 2.0, "at 7° from c": 3.9, "along b": 4.5}, "hole_density_of_states_mass_mₑ": 2.2, "effective_density_of_valence_states_at_300_K_per_cm3": 8.3e+19, "valence_top_at": "zone-boundary point k = (0, 0, 0.5)", "distance_to_the_next_valence_band_of_its_spin_eV": 0.91, "distance_to_the_valence_top_of_the_other_spin_eV": 0.55}, "structure": {"cell": {"a": 6.476, "b": 11.235, "c": 6.933, "beta": 108.57}, "sites": [["Na", "2a", 0, 0, 0], ["Na", "4g", 0, 0.3408, 0], ["Bi", "2d", 0, 0.5, 0.5], ["Cr", "4h", 0, 0.1675, 0.5], ["S", "4i", 0.2035, 0, 0.7114], ["S", "8j", 0.2443, 0.1844, 0.2894]], "relaxed_in": "r²SCAN", "starting_structure": "a calculated one from the Alexandria database"}, "ground_state": {"method": "r²SCAN", "program": "dft", "energy_above_hull_meV_per_atom": 53, "magnetic_order": "ferromagnetic", "kind_of_order_is_decided_in_this_method": false}, "notes_on_the_results": {"notes": ["The remaining notes are on the crystal's structure and ground state.", "The magnetic order is undecided, since the lowest states are too close to rank with confidence.", "The gap depends on the order: in r²SCAN and on the same k-points, another state, with opposed spins and no net moment, has a gap that is 0.26 eV wider.", "Without a U, the gap in r²SCAN of a compound with moments on an open d shell can be several times too narrow."]}, "run_times": {"this_property": ["r²SCAN single point with band energies, 6 runs (12 atoms, 192 k-points, spin-polarised): from 13 s (bands at 1 k-point) to 50 s (bands at 320 k-points) on 16 vCPUs (Intel Xeon), summing to 3.5 min.", "BoltzTraP2, band interpolation and Boltzmann transport (12 atoms, 4 bands, 592 irreducible k-points): 7 s on 4 vCPUs (Intel Xeon).", "Together these used 56 vCPU-minutes."]}}